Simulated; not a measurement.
{"material": "amorphous SiO₂/largely crystalline HfO₂ with an oxide layer of 75% Ga and 25% Y", "family": "dipole layers between amorphous silica and largely crystalline hafnia", "design": {"dopant": "Ga", "codopant": "Y", "share": 25}, "added_cations_1e14_per_cm2": {"Ga": 5.44, "Y": 1.81}, "method": "Learned potentials made this structure. NEP89 quenched the two films, and PET-MAD relaxed them, and then, with every mass set to 25 u, melted the middle of the stack at 5000 K, held it at 3200 K for 4.5 ps, cooled it to 1400 K in 9 ps and then to 100 K, and relaxed it. r²SCAN at 500 eV (PAW, Γ point, dipole correction) then relaxed it for up to 12 steps, towards 0.12 eV/Å. Atoms tagged 0 stayed where the potentials put them, and those tagged 2 moved as one body. The undoped stacks' and crystalline oxides' values were calculated beforehand in the DFT code, with the same PAW files. A threshold shift is the vacuum step of a blank, which is the same stack with a layer of HfO₂, less this stack's.", "check_against_measurements": "This method missed its check: for six elements, differences between mean shifts were 0.32 V off, where 0.25 was allowed and predicting no change gives 0.44. That supports a large change's direction, and not its size. The other quantities are unchecked. No measured shift was compared for Ga. Measured with Y alone, in other stacks: −0.14 V for 0.1 nm of its oxide, and −0.22 V for 0.7 nm (Zheng et al., IEEE Transactions on Electron Devices, 2022).", "limits": "There is no silicon channel, gate metal or fixed charge, and the layer was put at the interface by hand. The potentials have no explicit long-range electrostatics. PET-MAD's energies favour large dipoles more than r²SCAN's do, so it probably exaggerates differences between layers. The slab's free faces can set its gap. The melt's height is fixed by an assumed volume for each oxide, which the added thickness mostly repeats.", "note": "This is one small glass. Its step scatters from glass to glass by 0.6 to 1.2 V, depending on the layer, so only the mean of many is a prediction. A state's shares are as the DFT code divides it among the atoms, and another division would give other shares.", "zero_of_the_shifts": "The blank only adds HfO₂ to HfO₂, which should shift nothing, yet its vacuum step lies 0.26 ± 0.05 V from that of the stack with no layer, for an unknown cause. So the zero of these shifts is unsure by about that much, and those from the blank were mostly more negative than the measured ones. This layer's mean shift is negative from the blank and positive from the stack with no layer, so the calculation doesn't show which way it moves a threshold.", "threshold_shift_of_all_cells_V": {"mean": -0.03, "standard_error": 0.063, "cells": 128, "mean_from_the_stack_with_no_layer": 0.234}, "r2SCAN": {"vacuum_step_hafnia_less_silica_eV": -0.619, "slab_gap_eV": 4.264, "highest_filled_state_shares": {"O": 0.95, "Si": 0.0, "Hf": 0.03, "Ga": 0.01, "Y": 0.0}, "lowest_empty_state_shares": {"O": 0.59, "Si": 0.02, "Hf": 0.18, "Ga": 0.17, "Y": 0.04}, "threshold_shift_V": -0.155, "largest_force_left_eV_per_angstrom": 0.115, "dopants": {"Ga": {"effective_coordination_number": 4.21, "oxygen_bond_angstrom": 1.883, "share_of_its_oxygens_on_Si": 0.24, "share_of_its_oxygens_on_Hf": 0.76}, "Y": {"effective_coordination_number": 4.35, "oxygen_bond_angstrom": 2.225, "share_of_its_oxygens_on_Si": 0.5, "share_of_its_oxygens_on_Hf": 0.5}}, "Si_O_Si_bridges": 44, "oxygens_on_one_Si": 8, "O_O_bonds": 0}, "structure_from_the_learned_potentials": {"cell_angstrom": [10.5, 10.5, 29.0], "elements": "O O O O O O Si O O O O Si O Si O O O O O O Si Si O O O Si O O Si Si O O Si O O O Si Si O O O Si O Si O Si O O O O O Si Si Si O O Si Si O Si O Si O Si O O O Si O O O Si O O O Hf O O O Hf Hf Hf O O O Hf Hf O O O O O O O O O O O Hf O O Hf O Hf O Hf O O Hf Hf O O Hf O O Hf Hf Hf O O O O O Hf Hf Hf O O O O O O Hf O O O Hf Hf O O Hf Hf O O O O O O O Ga O Ga Ga Ga Y Y O Ga O O O O Ga O", "tags": "10001101011011010100010001101011110100110100101110011000110110110010001012112222121121221212222111111221211221212112211222212111121221121112221211111111111111111111", "positions_angstrom": [[1.248, 7.52, 13.063], [0.661, 9.747, 8.438], [6.392, 0.08, 6.173], [7.056, 6.276, 8.063], [9.122, 0.997, 11.991], [6.594, 4.383, 9.891], [3.548, 4.322, 8.685], [0.29, 0.064, 13.623], [1.014, 5.761, 5.815], [2.369, 8.463, 10.229], [6.744, 7.131, 13.666], [2.032, 4.522, 6.114], [2.466, 9.845, 14.954], [6.471, 9.173, 10.206], [0.21, 8.219, 6.32], [8.563, 1.983, 9.681], [8.786, 9.761, 7.163], [3.479, 5.27, 9.981], [6.623, 9.384, 8.588], [3.448, 2.837, 9.332], [7.683, 5.137, 8.994], [3.629, 8.348, 11.267], [4.848, 4.446, 7.716], [6.923, 8.059, 6.238], [3.56, 4.6, 5.462], [10.21, 6.512, 9.794], [5.025, 4.424, 11.954], [0.083, 6.417, 8.227], [1.705, 9.864, 9.701], [8.781, 2.547, 8.188], [7.27, 7.984, 11.053], [2.596, 4.302, 12.519], [0.876, 10.031, 15.056], [3.508, 9.284, 12.543], [0.452, 0.403, 6.06], [0.89, 2.298, 12.348], [10.4, 6.648, 6.617], [6.131, 1.59, 6.741], [0.552, 5.816, 11.03], [9.172, 7.011, 12.762], [1.228, 3.154, 5.665], [2.207, 2.819, 13.178], [7.602, 1.926, 7.3], [0.953, 1.858, 6.626], [10.209, 7.963, 10.59], [5.069, 4.354, 6.109], [8.727, 5.875, 9.958], [4.951, 8.694, 10.408], [7.047, 2.621, 11.754], [2.431, 1.623, 7.236], [10.278, 2.245, 7.68], [0.23, 0.83, 12.182], [7.889, 1.409, 11.042], [3.51, 1.493, 8.428], [5.62, 2.829, 5.789], [5.017, 1.381, 7.894], [7.605, 7.018, 12.306], [6.519, 4.125, 11.489], [8.871, 6.285, 6.13], [3.627, 5.166, 11.602], [0.926, 0.096, 10.923], [7.275, 6.494, 6.472], [7.438, 5.289, 12.218], [0.151, 7.137, 12.014], [2.263, 4.556, 7.726], [8.531, 4.134, 8.056], [6.917, 0.119, 10.828], [10.399, 9.663, 6.993], [6.222, 5.468, 5.717], [3.064, 0.186, 9.237], [9.274, 4.733, 17.931], [7.186, 9.444, 7.052], [9.836, 2.243, 17.76], [4.015, 0.087, 23.525], [3.858, 9.522, 18.929], [5.722, 8.31, 19.297], [9.252, 2.941, 21.524], [7.512, 8.147, 23.48], [7.517, 0.09, 23.528], [5.763, 4.188, 23.108], [5.821, 3.143, 19.4], [7.514, 1.53, 22.003], [0.562, 1.76, 19.858], [5.609, 6.656, 18.099], [4.013, 2.894, 23.475], [2.236, 3.178, 19.386], [4.018, 6.775, 22.002], [9.265, 0.411, 21.714], [3.992, 7.197, 19.954], [4.012, 5.338, 23.533], [4.089, 4.0, 16.254], [2.258, 2.934, 21.523], [0.518, 5.334, 23.538], [9.26, 8.188, 21.522], [5.767, 0.412, 21.71], [1.895, 4.366, 17.6], [0.487, 7.084, 19.87], [9.34, 7.329, 17.803], [3.896, 5.641, 17.414], [6.18, 9.237, 17.467], [0.739, 9.557, 19.034], [5.767, 9.44, 23.1], [5.76, 2.938, 21.52], [7.5, 5.738, 18.137], [7.513, 5.339, 23.537], [9.236, 3.209, 19.42], [7.382, 9.606, 19.635], [0.508, 2.892, 23.478], [9.262, 4.189, 23.112], [2.292, 8.237, 19.414], [5.766, 5.659, 21.718], [4.047, 4.266, 19.147], [7.514, 6.778, 22.008], [7.586, 7.098, 19.763], [5.56, 1.51, 18.043], [2.268, 9.437, 23.1], [0.518, 6.772, 22.005], [6.154, 8.174, 15.66], [3.387, 1.72, 13.088], [2.274, 8.184, 21.516], [7.507, 2.896, 23.48], [4.022, 8.145, 23.473], [9.266, 5.662, 21.725], [9.166, 8.604, 19.442], [4.014, 1.526, 22.0], [0.497, 5.726, 18.29], [2.237, 6.902, 17.872], [7.609, 1.811, 19.64], [2.41, 1.715, 17.794], [0.523, 8.143, 23.472], [7.508, 1.521, 16.404], [2.266, 5.656, 21.715], [9.265, 9.441, 23.105], [4.194, 1.481, 15.67], [7.321, 6.283, 16.134], [0.516, 0.084, 23.531], [7.679, 5.22, 14.497], [5.82, 2.666, 16.122], [3.917, 1.83, 19.945], [2.263, 0.408, 21.712], [0.514, 1.524, 22.005], [2.264, 4.188, 23.108], [1.652, 2.947, 14.736], [5.767, 8.187, 21.516], [5.0, 9.382, 14.64], [6.536, 3.667, 14.593], [0.55, 4.372, 19.774], [7.468, 4.37, 19.746], [3.713, 6.787, 11.986], [9.262, 8.666, 16.446], [9.083, 10.043, 17.843], [2.749, 2.728, 16.173], [3.891, 0.305, 14.165], [7.293, 0.366, 18.029], [3.087, 7.837, 14.187], [9.471, 2.316, 15.655], [0.352, 8.601, 15.593], [3.92, 0.745, 18.404], [4.296, 6.854, 15.79], [7.911, 8.974, 15.371], [0.462, 0.652, 16.156], [6.326, 4.048, 17.574], [0.295, 0.671, 18.151], [9.287, 4.294, 14.904]]}, "structure_after_r2SCAN": {"cell_angstrom": [10.5, 10.5, 29.0], "elements": "O O O O O O Si O O O O Si O Si O O O O O O Si Si O O O Si O O Si Si O O Si O O O Si Si O O O Si O Si O Si O O O O O Si Si Si O O Si Si O Si O Si O Si O O O Si O O O Si O O O Hf O O O Hf Hf Hf O O O Hf Hf O O O O O O O O O O O Hf O O Hf O Hf O Hf O O Hf Hf O O Hf O O Hf Hf Hf O O O O O Hf Hf Hf O O O O O O Hf O O O Hf Hf O O Hf Hf O O O O O O O Ga O Ga Ga Ga Y Y O Ga O O O O Ga O", "tags": "10001101011011010100010001101011110100110100101110011000110110110010001012112222121121221212222111111221211221212112211222212111121221121112221211111111111111111111", "positions_angstrom": [[1.228, 7.492, 13.078], [0.661, 9.747, 8.438], [6.392, 0.08, 6.173], [7.056, 6.276, 8.063], [9.162, 1.09, 12.011], [6.59, 4.393, 9.89], [3.548, 4.322, 8.685], [0.538, 0.389, 13.554], [1.014, 5.761, 5.815], [2.368, 8.512, 10.249], [6.764, 7.4, 13.423], [2.032, 4.522, 6.114], [2.751, 10.408, 14.983], [6.471, 9.285, 10.194], [0.21, 8.219, 6.32], [8.588, 2.03, 9.695], [8.786, 9.761, 7.163], [3.58, 5.345, 9.915], [6.623, 9.384, 8.588], [3.448, 2.837, 9.332], [7.683, 5.137, 8.994], [3.618, 8.451, 11.315], [4.848, 4.446, 7.716], [6.923, 8.059, 6.238], [3.56, 4.6, 5.462], [10.212, 6.511, 9.782], [5.058, 4.517, 11.981], [0.083, 6.417, 8.227], [1.7, 9.895, 9.695], [8.781, 2.547, 8.188], [7.344, 8.048, 10.834], [2.592, 4.49, 12.333], [1.154, 10.588, 15.021], [3.345, 9.376, 12.579], [0.452, 0.403, 6.06], [0.863, 2.542, 12.15], [10.4, 6.648, 6.617], [6.131, 1.59, 6.741], [0.551, 5.806, 11.008], [9.164, 7.024, 12.695], [1.228, 3.154, 5.665], [2.24, 3.01, 12.925], [7.602, 1.926, 7.3], [0.953, 1.858, 6.626], [10.237, 7.964, 10.578], [5.069, 4.354, 6.109], [8.732, 5.885, 9.946], [4.958, 8.907, 10.532], [7.085, 2.702, 11.781], [2.431, 1.623, 7.236], [10.278, 2.245, 7.68], [0.285, 1.029, 12.09], [7.921, 1.486, 11.066], [3.51, 1.493, 8.428], [5.62, 2.829, 5.789], [5.017, 1.381, 7.894], [7.606, 7.115, 12.103], [6.542, 4.199, 11.499], [8.871, 6.285, 6.13], [3.71, 5.317, 11.537], [0.916, 0.203, 10.863], [7.275, 6.494, 6.472], [7.452, 5.416, 12.126], [0.188, 7.126, 11.984], [2.263, 4.556, 7.726], [8.531, 4.134, 8.056], [6.959, 0.207, 10.819], [10.399, 9.663, 6.993], [6.222, 5.468, 5.717], [3.064, 0.186, 9.237], [9.497, 5.303, 17.723], [7.186, 9.444, 7.052], [9.798, 2.739, 17.538], [4.221, 0.764, 23.269], [4.056, 10.104, 18.637], [5.888, 8.81, 19.004], [9.457, 3.618, 21.267], [7.717, 8.824, 23.223], [7.723, 0.767, 23.271], [5.968, 4.865, 22.851], [6.107, 3.656, 19.158], [7.72, 2.207, 21.746], [0.782, 2.378, 19.542], [5.788, 7.066, 17.922], [4.219, 3.571, 23.218], [2.48, 3.794, 19.099], [4.223, 7.452, 21.745], [9.47, 1.088, 21.457], [4.154, 7.809, 19.684], [4.218, 6.015, 23.277], [4.386, 4.504, 15.993], [2.463, 3.611, 21.266], [0.724, 6.011, 23.281], [9.465, 8.865, 21.266], [5.972, 1.088, 21.454], [2.158, 5.024, 17.375], [0.694, 7.698, 19.614], [9.542, 7.842, 17.558], [4.059, 6.154, 17.197], [6.332, 9.549, 17.07], [0.852, 10.161, 18.834], [5.973, 10.117, 22.843], [5.966, 3.615, 21.263], [7.708, 6.286, 17.907], [7.718, 6.016, 23.281], [9.411, 3.826, 19.196], [7.506, 10.213, 19.218], [0.714, 3.569, 23.222], [9.467, 4.866, 22.856], [2.467, 8.864, 19.144], [5.972, 6.336, 21.461], [4.296, 4.832, 18.87], [7.72, 7.455, 21.751], [7.777, 7.723, 19.501], [5.831, 1.97, 17.75], [2.474, 10.114, 22.844], [0.724, 7.449, 21.748], [6.323, 8.564, 15.192], [3.374, 1.882, 12.715], [2.479, 8.86, 21.259], [7.713, 3.573, 23.224], [4.227, 8.822, 23.217], [9.472, 6.339, 21.469], [9.324, 9.181, 19.163], [4.22, 2.202, 21.744], [0.702, 6.318, 18.06], [2.426, 7.547, 17.579], [7.796, 2.497, 19.605], [2.751, 2.364, 17.48], [0.729, 8.82, 23.215], [7.684, 1.781, 16.022], [2.472, 6.333, 21.458], [9.471, 10.118, 22.849], [4.542, 2.045, 15.202], [7.536, 6.699, 15.887], [0.722, 0.76, 23.274], [8.185, 5.685, 14.348], [6.148, 3.124, 15.874], [4.16, 2.431, 19.679], [2.468, 1.085, 21.455], [0.719, 2.201, 21.748], [2.47, 4.865, 22.851], [1.838, 3.182, 14.51], [5.973, 8.864, 21.259], [5.352, 9.922, 14.232], [7.328, 3.928, 14.499], [0.782, 4.965, 19.518], [7.655, 5.016, 19.519], [3.784, 6.904, 11.918], [9.488, 9.079, 16.139], [9.248, 10.47, 17.468], [3.111, 3.175, 15.805], [4.104, 0.693, 13.91], [7.393, 0.613, 17.469], [2.827, 8.221, 14.341], [9.581, 2.846, 15.405], [0.708, 9.089, 15.481], [4.154, 1.333, 18.176], [4.461, 7.376, 15.555], [8.183, 9.244, 14.984], [0.629, 1.205, 16.041], [6.7, 4.446, 17.323], [0.35, 1.246, 17.965], [9.832, 4.911, 14.87]]}, "run_times": ["melt and quench of 2 cells with the learned potential PET-MAD, 64 runs (164 atoms): 2,656 to 9,174 s each on 4 vCPUs (AMD EPYC, Intel Xeon).", "r²SCAN relaxation, 128 runs (164 atoms): 116 to 869 s each on 16 vCPUs (AMD EPYC, Intel Xeon).", "HSE06 single point, 4 runs (164 atoms): 796 to 1,583 s each on 16 vCPUs (Intel Xeon)."]}